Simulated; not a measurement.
{"formula": "Sr2NpN3", "space_group": "Cmc2_1", "property": "effective masses", "method": {"name": "r²SCAN without spin–orbit coupling or phonons, as the bare bands' conductivity masses, averaged over each edge's carriers at 300 K", "program": "The DFT code and BoltzTraP2 26.3.1", "known_error": "We have no test on magnets or on bands as narrow as its electrons', whose masses depend strongly on the functional, and whose real carriers often hop as small polarons."}, "notes": ["A carrier's mass is the harmonic mean over directions.", "The distance to the next band is the least at one k-point, among the states within 0.1 eV of the edge.", "The moments are held in their order, which a real crystal may have lost at 300 K. Another order, even of nearly the same energy, can halve or double a heavy mass.", "Values are capped at 50 mₑ. A heavier mass is only rough, and the interpolation's noise can make it far too light.", "In reality an actinide's 5f bands are much changed by spin–orbit coupling and by correlation, which are left out, so the figures for any edge that is made of them are only a rough guide.", "The remaining notes are on the crystal's structure and ground state.", "A partly filled 5f shell has several states in r²SCAN, and a calculation can end in one that is up to 0.1 eV per atom above the lowest, with another gap and another ranking of the magnetic orders.", "The ground state's moments on neptunium are the spins alone, without the orbital moments that spin–orbit coupling brings. The real moments on neptunium, and their order, may be quite different, or they may vanish.", "r²SCAN puts the filled 5f levels of neptunium too high and the empty ones too low, so the real gap may be much wider than r²SCAN's.", "With spin–orbit coupling a gap in r²SCAN is usually too narrow, so it needn't be nearer the real one than the gap without.", "r²SCAN can choose the wrong magnetic order, or give one to a crystal that really has none."], "caution": "Some of these results are doubtful; see the notes after them.", "values": {"electron_mass_mₑ": 3.2, "electron_masses_by_direction_mₑ": {"along b": 1.4, "along c": 4.6, "along a": "over 50"}, "electron_density_of_states_mass_mₑ": 6.5, "effective_density_of_conduction_states_at_300_K_per_cm3": 4.2e+20, "distance_to_the_next_conduction_band_of_its_spin_eV": 0.0, "hole_mass_mₑ": 1.6, "hole_masses_by_direction_mₑ": {"along b": 0.86, "along c": 1.5, "along a": "over 50"}, "hole_density_of_states_mass_mₑ": 3.3, "effective_density_of_valence_states_at_300_K_per_cm3": 1.5e+20, "distance_to_the_next_valence_band_of_its_spin_eV": 0.27}, "structure": {"cell": {"a": 14.684, "b": 5.353, "c": 5.333}, "sites": [["Sr", "8b", 0.1641, 0.2517, 0], ["Np", "4a", 0, 0.2315, 0.4937], ["N", "4a", 0, 0.1882, 0.0678], ["N", "8b", 0.1388, 0.2511, 0.4989]], "relaxed_in": "r²SCAN", "starting_structure": "a calculated one from the Open Quantum Materials Database"}, "ground_state": {"method": "r²SCAN", "program": "dft", "energy_above_hull_meV_per_atom": 26, "magnetic_order": "antiferromagnetic", "kind_of_order_is_decided_in_this_method": false}, "notes_on_the_results": {"notes": ["Electrons: 1.38 mₑ along b, 4.62 along c and 110 along a, with a harmonic mean of 3.16. Their density-of-states mass, with all bands and valleys, is 6.51 mₑ. At the edge's own wavevector, the next band of its spin lies 0.21 eV higher. Among the states within 0.1 eV of the edge, that vertical distance falls to zero.", "Holes: 0.86 mₑ along b, 1.50 along c and over 16000 along a, with a harmonic mean of 1.64. Their density-of-states mass, with all bands and valleys, is 3.32 mₑ. At the edge's own wavevector, the next band of its spin lies 0.53 eV lower. Among the states within 0.1 eV of the edge, that vertical distance falls to about 0.27 eV.", "The gap of these bands, 0.85 eV, is well under HSE06's, 2.04, so their edges may be other states than the real ones, or have other shapes.", "The magnetic cell is twice as large as the crystal's primitive cell. That folds the bands, so the next band can be the same one, brought from another wavevector.", "The remaining notes are on the crystal's structure and ground state.", "The crystal lies 26 meV per atom above another structure of this formula, one built by analogy with a form of Sr₂PaN₃, in space group C2/c.", "The magnetic order is undecided, since the lowest states are too close to rank with confidence."]}, "run_times": {"this_property": ["r²SCAN single point with band energies, 6 runs (24 atoms, 100 k-points, spin-polarised): from 1.7 min (bands at 1 k-point) to 9.0 min (bands at 257 k-points) on 16 vCPUs, summing to 22 min.", "BoltzTraP2, band interpolation and Boltzmann transport (24 atoms, 16 bands, 460 irreducible k-points): 7 s on 4 vCPUs (Intel Xeon).", "Together these used 5.8 vCPU-hours."]}}